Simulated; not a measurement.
{"formula": "Li3AuS2", "space_group": "Ibam", "property": "dielectric response", "method": {"name": "r²SCAN perturbation theory, at 0 K", "program": "dft", "known_error": "In our tests against measurements, in r²SCAN, electronic permittivities over 5, in transition metals' compounds, were typically 16% too high (12 crystals), and static ones under 20 in those compounds were 13% off (10, mostly measured at room temperature)."}, "notes": ["The indices and the reflectance, at normal incidence, hold well below the gap and above the vibrations, and the polarisability is by Clausius and Mossotti's relation. A single permittivity is a mean over directions, and the single index and the reflectance follow from the mean electronic permittivity. The principal indices are listed lowest first, and the birefringence is their spread.", "Tensors have x along a and y in the plane of a and b, and a Born tensor is that of the atom at its site's listed position, with a row for each direction of the field. An element's sites are numbered in the structure's order.", "The listed frequencies are harmonic, at Γ and transverse, with each degenerate set given once. Stability away from Γ wasn't calculated.", "The values leave out spin–orbit coupling.", "The remaining notes are on the crystal's structure and ground state.", "The gap in r²SCAN is typically 20 to 30% too narrow, by our tests.", "With spin–orbit coupling a gap in r²SCAN is usually too narrow, so it needn't be nearer the real one than the gap without."], "caution": "Some of these results are doubtful; see the notes after them.", "values": {"static_permittivity": 9.15, "electronic_permittivity": 5.04, "ionic_permittivity": 4.1, "refractive_index": 2.25, "principal_refractive_indices": [2.223, 2.224, 2.29], "birefringence": 0.068, "reflectance_below_the_gap": 0.147, "electronic_polarisability_Å3_per_formula_unit": 14.1, "static_permittivity_tensor": [[9.35, 0, 0], [0, 9.35, 0], [0, 0, 8.74]], "electronic_permittivity_tensor": [[4.95, 0, 0], [0, 4.94, 0], [0, 0, 5.24]], "born_charges_e": [{"site": "Li1", "mean": 1.07, "tensor": [[1.31, 0, 0], [0, 0.78, 0], [0, 0, 1.12]]}, {"site": "Li2", "mean": 1.14, "tensor": [[0.95, 0, -0.29], [0, 1.34, 0], [0.01, 0, 1.14]]}, {"site": "Au", "mean": 0.31, "tensor": [[0.52, -0.75, 0], [-0.78, 0.27, 0], [0, 0, 0.14]]}, {"site": "S", "mean": -1.83, "tensor": [[-1.86, 0.27, 0], [0.21, -1.86, 0], [0, 0, -1.77]]}], "infrared_active_frequencies_cm-1": [62, 63, 94, 125, 136, 229, 237, 251, 265, 278, 331, 353, 355, 366, 379], "permittivity_that_each_adds": [0.0, 0.0, 0.0, 0.03, 0.02, 0.02, 0.01, 0.15, 1.06, 1.03, 1.0, 0.41, 0.35, 0.01, 0.01], "other_optical_frequencies_cm-1": [63, 169, 174, 181, 195, 210, 233, 251, 271, 284, 297, 301, 312, 340, 356, 362, 375, 406], "highest_polar_longitudinal_frequency_cm-1": 428}, "structure": {"cell": {"a": 5.786, "b": 11.268, "c": 6.295}, "sites": [["Li", "4a", 0, 0, 0.25], ["Li", "8g", 0, 0.2723, 0.25], ["Au", "4d", 0.5, 0, 0], ["S", "8j", 0.2069, 0.1411, 0]], "relaxed_in": "r²SCAN", "starting_structure": "a measured one from the Crystallography Open Database"}, "ground_state": {"method": "r²SCAN", "program": "dft", "energy_above_hull_meV_per_atom": 0, "magnetic_order": "none"}, "notes_on_the_results": {"notes": ["The k-mesh may be coarse for the vibrations. It wasn't refined further, since a small error in their forces would change the static permittivity by under 4%.", "Of the 4.10 that the ions add to the mean permittivity, 1.06 comes from the vibration at 265 cm⁻¹ (kinetic energy 75% Li and 23% S), 1.03 from that at 278 cm⁻¹ (71% Li and 27% S) and 1.00 from that at 331 cm⁻¹ (75% Li and 25% S). The lowest vibration that adds 0.1 or more is at 251 cm⁻¹ (98% Li), and adds 0.15. The polar vibrations' mean frequency, weighted by what each adds and taken over inverse squares, is 295 cm⁻¹. That leaves out those under 251 cm⁻¹, which together add only 0.08.", "The lowest optical vibration's kinetic energy is 92% Au, and the highest one's 99% Li.", "The structure's symmetry forbids piezoelectricity.", "The remaining notes are on the crystal's structure and ground state.", "Learned potentials relaxed some other structures of this formula and put them higher, and DFT didn't calculate them, so one may still be lower."]}, "run_times": {"this_property": ["r²SCAN DFPT Γ-point phonons, permittivity and Born charges with their ground state (12 atoms, 75 k-points, further k-points of its own for the field's response): 29 s on 16 vCPUs (AMD EPYC)."]}}